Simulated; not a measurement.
{"formula": "Sc2(TeO3)3", "space_group": "P2_1/c", "property": "band gap under pressure", "method": {"name": "r²SCAN, from cells of slightly less and more volume with the shape and atoms relaxed, at 0 K", "program": "dft", "known_error": "In our tests of r²SCAN on nine mostly stiff crystals without moments, the gap's dE/d ln V was on average 1.0 eV from the measured one and its dE/dP 7 meV per GPa, though a soft crystal's error per GPa can be many times that."}, "notes": ["The slopes leave out spin–orbit coupling, which can change them.", "The remaining notes are on the crystal's structure and ground state.", "A real form can lie above another if it is made at high pressure or temperature. DFT can also misrank two forms, as r²SCAN puts rutile above anatase, and hcp Co above bcc.", "The gap in r²SCAN is typically 20 to 30% too narrow, by our tests."], "caution": "Some of these results are doubtful; see the notes after them.", "structure": {"cell": {"a": 5.261, "b": 24.396, "c": 7.401, "beta": 116.54}, "sites": [["Sc", "4e", 0.1213, 0.16, 0.129], ["Sc", "4e", 0.1653, 0.0291, 0.3643], ["Te", "4e", 0.2211, 0.6164, 0.0203], ["Te", "4e", 0.4445, 0.5642, 0.6024], ["Te", "4e", 0.5088, 0.2235, 0.8397], ["O", "4e", 0.0405, 0.5468, 0.9462], ["O", "4e", 0.0584, 0.619, 0.1994], ["O", "4e", 0.1423, 0.7257, 0.4302], ["O", "4e", 0.1855, 0.6158, 0.6121], ["O", "4e", 0.1889, 0.5165, 0.4083], ["O", "4e", 0.3053, 0.184, 0.9486], ["O", "4e", 0.4162, 0.0908, 0.2916], ["O", "4e", 0.421, 0.2034, 0.3708], ["O", "4e", 0.4651, 0.5277, 0.8363]], "relaxed_in": "r²SCAN", "starting_structure": "a measured one from the Crystallography Open Database"}, "values": {"gap_slope_with_pressure_meV_per_GPa": null, "gap_slope_with_log_volume_eV": null, "least_direct_gap_slope_with_log_volume_eV": null, "hydrostatic_bulk_modulus_GPa": null}, "ground_state": {"method": "r²SCAN", "program": "dft", "energy_above_hull_meV_per_atom": 7, "band_gap_eV": 3.79, "band_gap_with_spin_orbit_eV": 3.74, "magnetic_order": "none"}, "notes_on_the_results": {"notes": ["Under pressure the cell has a strain that costs next to nothing, so no slope is given.", "Its elastic constants didn't settle whether the structure is mechanically stable, and these results are for it with its symmetry kept.", "The remaining notes are on the crystal's structure and ground state.", "The crystal lies 7 meV per atom above another structure of this formula, one built by analogy with a form of In₂Te₃O₉, in space group Pnma."]}, "run_times": {"this_property": ["r²SCAN relaxation in a fixed cell, 5 runs (56 atoms, 48 k-points): from 3.0 min (4 steps) to 21 min (32 steps) on 16 vCPUs (AMD EPYC), summing to 66 min."]}}